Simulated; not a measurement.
{"series": "The open step along [11-2] between (111) terraces, on the (132) faces of fluorite crystals", "what_changes": "the crystal", "about": "These values are gathered from the members' own records, and the series may have further members that aren't given here. A pair of members is compared in the methods that have both. The methods disagree on it if two put it in opposite orders, each by more than any stated margin, and it's otherwise too close to tell if one is within that margin. Signs are counted likewise. A percentage is null where the mean size is within the margin. Agreement between methods doesn't show that they're right.", "quantities": [{"quantity": "the step's energy, in meV/Å, with its lowest ending and the chemical potentials midway", "methods_and_checks": ["Single points in VASP on PBEsol's structures, each stretched to the method's own bulk lattice, at 0 K and with no reconstruction. The slabs are about 18 Å thick, with 0.3 eV of smearing. The method missed our check against 13 measured step energies: r²SCAN+rVV10 was within 20% on Cu, Ag, Pt and Pb, but far off on TiN(111) and Nb(110). Its dipoles were 28% and 76% under two measured ones."], "members": [{"member": "CoSi₂", "r²SCAN+rVV10": 212.0, "PBEsol": 208.0, "RPBE": 184.9, "LDA": 219.2}, {"member": "NiSi₂", "r²SCAN+rVV10": 178.7, "PBEsol": 183.1, "RPBE": 138.5, "LDA": 192.0}], "agreement": {"margin": 3.0, "all methods": {"on_each_member's_sign": {"agree": 2, "disagree": 0}, "on_each_pair's_order": {"agree": 1, "disagree": 0}}, "PBEsol against r²SCAN+rVV10": {"on_each_member's_sign": {"agree": 2, "disagree": 0}, "on_each_pair's_order": {"agree": 1, "disagree": 0}, "mean_difference": 0.2, "mean_absolute_difference_as_percent_of_the_mean_size": 2.1, "mean_absolute_difference_in_changes_between_members_as_percent_of_their_mean_size": 25.2}, "RPBE against r²SCAN+rVV10": {"on_each_member's_sign": {"agree": 2, "disagree": 0}, "on_each_pair's_order": {"agree": 1, "disagree": 0}, "mean_difference": -33.6, "mean_absolute_difference_as_percent_of_the_mean_size": 17.2, "mean_absolute_difference_in_changes_between_members_as_percent_of_their_mean_size": 39.3}, "LDA against r²SCAN+rVV10": {"on_each_member's_sign": {"agree": 2, "disagree": 0}, "on_each_pair's_order": {"agree": 1, "disagree": 0}, "mean_difference": 10.2, "mean_absolute_difference_as_percent_of_the_mean_size": 5.2, "mean_absolute_difference_in_changes_between_members_as_percent_of_their_mean_size": 18.3}}}, {"quantity": "the step's dipole, in debye for each period, with its lowest ending and the chemical potentials midway", "methods_and_checks": ["Single points in VASP on PBEsol's structures, each stretched to the method's own bulk lattice, at 0 K and with no reconstruction. The slabs are about 18 Å thick, with 0.3 eV of smearing. The method missed our check against 13 measured step energies: r²SCAN+rVV10 was within 20% on Cu, Ag, Pt and Pb, but far off on TiN(111) and Nb(110). Its dipoles were 28% and 76% under two measured ones."], "members": [{"member": "CoSi₂", "r²SCAN+rVV10": 0.336, "PBEsol": 0.271, "RPBE": 0.265, "LDA": 0.261}, {"member": "NiSi₂", "r²SCAN+rVV10": -0.334, "PBEsol": -0.359, "RPBE": -0.27, "LDA": -0.401}], "agreement": {"margin": 0.02, "all methods": {"on_each_member's_sign": {"agree": 2, "disagree": 0}, "on_each_pair's_order": {"agree": 1, "disagree": 0}}, "PBEsol against r²SCAN+rVV10": {"on_each_member's_sign": {"agree": 2, "disagree": 0}, "on_each_pair's_order": {"agree": 1, "disagree": 0}, "mean_difference": -0.045, "mean_absolute_difference_as_percent_of_the_mean_size": 13.4, "mean_absolute_difference_in_changes_between_members_as_percent_of_their_mean_size": 6.0}, "RPBE against r²SCAN+rVV10": {"on_each_member's_sign": {"agree": 2, "disagree": 0}, "on_each_pair's_order": {"agree": 1, "disagree": 0}, "mean_difference": -0.0035, "mean_absolute_difference_as_percent_of_the_mean_size": 20.1, "mean_absolute_difference_in_changes_between_members_as_percent_of_their_mean_size": 20.1}, "LDA against r²SCAN+rVV10": {"on_each_member's_sign": {"agree": 2, "disagree": 0}, "on_each_pair's_order": {"agree": 1, "disagree": 0}, "mean_difference": -0.071, "mean_absolute_difference_as_percent_of_the_mean_size": 21.2, "mean_absolute_difference_in_changes_between_members_as_percent_of_their_mean_size": 1.2}}}]}